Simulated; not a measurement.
{"formula": "Ca3ZnO4", "space_group": "Cmmm", "property": "band gap", "method": {"name": "HSE06, without phonons or spin–orbit coupling, but for the values that name the coupling", "program": "dft"}, "notes": ["Coordinates of k are in the reciprocal axes of the conventional cell."], "structure": {"cell": {"a": 6.558, "b": 9.385, "c": 3.303}, "sites": [["Ca", "2a", 0, 0, 0], ["Ca", "4f", 0.25, 0.25, 0.5], ["Zn", "2b", 0.5, 0, 0], ["O", "4h", 0.2649, 0, 0.5], ["O", "4i", 0, 0.2513, 0]], "relaxed_in": "r²SCAN", "starting_structure": "a calculated one from the Alexandria database"}, "values": {"band_gap_eV": 4.67, "gap_type": "direct", "valence_top_at": "Γ", "conduction_bottom_at": "Γ", "least_direct_gap_eV": 4.67, "band_gap_with_spin_orbit_eV": 4.67}, "ground_state": {"method": "r²SCAN", "program": "dft", "energy_above_hull_meV_per_atom": 87, "band_gap_eV": 3.68, "magnetic_order": "none"}, "notes_on_the_results": {"notes": ["The valence bands are as high at a point near k = (0.49, 0, 0), to within 0.01 eV.", "Spin–orbit coupling doesn't change the gap in r²SCAN on this structure, and so is taken not to change HSE06's."], "on_the_method": {"known_error": "In our tests on crystals other than halides to which it gave 4 to 6 eV, HSE06 missed 14 measured band gaps by 0.4 eV on average, nearly always too narrow, and 28 edges of absorption by as much, either way."}}, "run_times": {"this_property": ["HSE06 single point with band energies (8 atoms, 54 k-points, bands at 6 k-points): 12 s on 16 vCPUs (AMD EPYC).", "r²SCAN+SOC single point with band energies (8 atoms, 96 k-points, with a search for the band edges over many further k-points): 8 s on 16 vCPUs (AMD EPYC).", "Together these used 5.3 vCPU-minutes.", "Of these, the runs added for a study of the band edges with spin–orbit coupling (methods run: r²SCAN+SOC) used 2.1 vCPU-minutes.", "A calculation may also rest on runs that weren't added for it."]}}